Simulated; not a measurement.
{"formula": "NbS3", "space_group": "P2_1/c", "property": "band gap", "method": {"name": "HSE06, without phonons or spin–orbit coupling, but for the values that name the coupling", "program": "dft", "known_error": "In our tests on 150 semiconductors to which it gave 1 to 4 eV, HSE06 missed the measured gap by 0.3 eV on average, and was up to about 1 eV too narrow in ionic ones."}, "notes": ["HSE06's band edges were sought on its k-mesh, at points where the ground state's bands lie at or near their edges, and where its own levels pointed to a narrower gap. So a place that symmetry doesn't fix is usually taken from those bands, and is only rough.", "Coordinates of k are in the reciprocal axes of the conventional cell."], "caution": "The crystal's structure or ground state is in some doubt; see the notes after the results.", "values": {"band_gap_eV": 1.1, "gap_type": "indirect", "valence_top_at": "near k = (0.29, 0.06, −0.02)", "conduction_bottom_at": "near k = (0, 0.45, 0)", "least_direct_gap_eV": 1.4, "least_direct_gap_at": "near k = (0, 0.45, 0)", "band_gap_with_spin_orbit_eV": 1.1}, "measured": ["Measured on NbS3 (type II, P21/m): band gap 0.38 eV (Peierls gap 2Δ of the charge-density-wave state).", "Measured on NbS3 (type II, P21/m): band gap 0.38 eV (Peierls (CDW) gap 2Δ, below the Peierls transition, resistivity)."], "structure": {"cell": {"a": 6.755, "b": 4.995, "c": 18.222, "beta": 90.07}, "sites": [["Nb", "4e", 0.0973, 0.1346, 0.1723], ["Nb", "4e", 0.3508, 0.6351, 0.3231], ["S", "4e", 0.1144, 0.6348, 0.2184], ["S", "4e", 0.1328, 0.0729, 0.9184], ["S", "4e", 0.1324, 0.6701, 0.9219], ["S", "4e", 0.3661, 0.135, 0.272], ["S", "4e", 0.3763, 0.1646, 0.5928], ["S", "4e", 0.3772, 0.5673, 0.5937]], "relaxed_in": "r²SCAN+rVV10", "starting_structure": "a calculated one from the Open Quantum Materials Database"}, "ground_state": {"method": "r²SCAN+rVV10", "program": "dft", "energy_above_hull_meV_per_atom": 21, "band_gap_eV": 0.47, "magnetic_order": "none"}, "notes_on_the_results": {"notes": ["Spin–orbit coupling doesn't change the gap in r²SCAN on this structure, and so is taken not to change HSE06's.", "The remaining notes are on the crystal's structure and ground state.", "The crystal lies 21 meV per atom above another structure of this formula, one from the Materials Project in space group P2_1/m."]}, "run_times": {"this_property": ["HSE06 single point with band energies (32 atoms, 24 k-points, bands at 6 k-points): 63 s on 32 vCPUs (AMD EPYC).", "r²SCAN single point (32 atoms, 16 k-points): 17 s on 4 vCPUs (AMD EPYC).", "r²SCAN single point (32 atoms, 60 k-points): 17 s on 16 vCPUs (AMD EPYC).", "r²SCAN single point with band energies, 3 runs (32 atoms, 40 k-points): from 16 s (bands at 9 k-points) to 35 s (bands at 97 k-points) on 16 vCPUs (AMD EPYC), summing to 74 s.", "r²SCAN+SOC single point with band energies (32 atoms, 24 k-points, with a search for the band edges over many further k-points): 62 s on 16 vCPUs (AMD EPYC).", "Together these used 76 vCPU-minutes.", "Of these, the runs added for a study of the band edges with spin–orbit coupling (methods run: r²SCAN, r²SCAN+SOC) used 42 vCPU-minutes.", "A calculation may also rest on runs that weren't added for it."]}}